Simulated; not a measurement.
{"formula": "Ca2V2O7", "space_group": "C2/m", "property": "point defect", "of": {"defect": "Cl on O's site", "site": ["O", "2c", 0, 0, 0.5]}, "method": {"name": "HSE06 supercell at one k-point, with the atoms held where r²SCAN left them after a search in PBEsol, and corrected for its size", "program": "VASP 6.6.1, with our DFT code for the band gap and the permittivities, and pydefect 0.10.1 for the correction"}, "notes": ["Only the nearest neighbours are listed, so longer bonds may be left out.", "In such a compound of V, HSE06's gap may be too wide as well as too narrow, and the levels' depths err with it.", "The remaining notes are on the crystal's structure and ground state.", "In our tests on thirteen oxides of pentavalent V, the gap in r²SCAN was from 13% narrower than the measured one to 30% wider, and more often wider."], "caution": "Some of these results are doubtful; see the notes after them.", "values": {"host_band_gap_eV": 4.78, "stable_charges": [1, 0], "further_charges_may_be_stable": true, "transition_levels": [{"charges": "+1/0", "above_valence_band_eV": 3.43, "below_conduction_band_eV": 1.35}]}, "structure": {"cell": {"a": 7.221, "b": 9.262, "c": 4.951, "beta": 102.31}, "sites": [["Ca", "4g", 0, 0.3054, 0], ["V", "4i", 0.225, 0, 0.4105], ["O", "2c", 0, 0, 0.5], ["O", "4i", 0.3864, 0, 0.7123], ["O", "8j", 0.2408, 0.1503, 0.2227]], "relaxed_in": "r²SCAN", "starting_structure": "a calculated one from the Alexandria database"}, "ground_state": {"method": "r²SCAN", "program": "our DFT code", "energy_above_hull_meV_per_atom": 0, "magnetic_order": "none"}, "notes_on_the_results": {"notes": ["Charges from +1 to −1 were calculated, in a supercell of 66 atoms whose images lie 9.9 Å apart. There, at one mean-value k-point, away from Γ, VASP relaxed ten defect structures with PBEsol, and then, with r²SCAN, the best at each charge that the defect held. A relaxation stops, often at its first step in the second functional, once it is predicted to gain under 4 meV more in the first or 8 meV in the second, and that gain is counted. One that runs out of steps may have up to 50 meV left. The size correction (after Kumagai and Oba) uses a static permittivity of 8.1 to 10.2 by axis. Of three sites it is on the one that is lowest at a charge of +1, by 0.33 and 0.60 eV in PBEsol. Its other charges were started only there, and on another site its levels may differ.", "VASP then ran HSE06 on two of the defect's structures and on the perfect cell, with the atoms held. Those are the states that were stable in r²SCAN or might become so, and the hybrid hasn't tested any other charge. The valence-band top is the perfect cell's highest level, moved by r²SCAN's step from its k-point to the true top, and the gap of 4.8 eV is HSE06's by our DFT code.", "As the Fermi level rises through the gap, the defect's charge goes from +1 to 0. (+1/0) lies 3.43 eV above the valence-band top and 1.35 eV below the conduction-band bottom. No negative state was found to be stable in the gap (but no starting structure put a second electron into the first one's distortion).", "Counting from the valence-band top, the study from r²SCAN's energies, in the same gap, has (+1/0) at 3.39 eV. That study's energy at a charge of 0 isn't plain r²SCAN's, whose self-interaction tends to spread a carrier. The trapped electron's energy is taken from its orbital, as calculated in the same structure without that carrier.", "At a charge of +1, it has 2 V at 2.52 Å and 5 O at 2.87 to 3.02 Å, where O had 2 V at 1.77 Å and 5 O at 2.76 to 2.80 Å, and lies 0.4 Å off the site, and 2 V atoms have moved 0.7 Å away from the defect's site. At a charge of 0, with one unpaired electron and 86% of the atoms' spin on one V, it has 2 V at 2.38 to 2.62 Å, where O had 2 V at 1.77 Å, and lies 0.5 Å off the site, and one V atom has moved 0.8 Å away from the defect's site.", "At a charge of 0, HSE06 leaves a force of 1.0 eV/Å, net of any in the perfect cell, on an atom, so that state might gain up to some tenths of an eV by relaxing. With self-interaction taken out, the study in r²SCAN traps an electron 1.39 eV from the conduction-band bottom, at a charge of 0. Methods can differ by half an eV or more on such a carrier, even on one structure.", "At a charge of −1 the extra electrons spread widely from each of the search's usual starting structures that settled in PBEsol, whose conduction band lies too low. So two distorted starting structures were relaxed again at a k-point where that band lies 0.09 eV higher. None gave a settled structure with those electrons localised in the gap. A DX centre isn't ruled out."], "on_the_method": {"known_error": "Twenty donors' levels were 0.13 eV from measured ones on average, but the eight deeper than 0.1 eV were 0.3 off and the worst 1.2."}}, "run_times": {"this_property": ["Our DFT code, r²SCAN single point (11 atoms, 60 k-points): 8 s on 4 vCPUs (AMD EPYC).", "Our DFT code, HSE06 single point with band energies (11 atoms, 36 k-points, bands at 4 k-points): 43 s on 16 vCPUs (AMD EPYC).", "Our DFT code, r²SCAN single point with band energies (11 atoms, 135 k-points, bands at 4 k-points): 10 s on 4 vCPUs (AMD EPYC).", "Our DFT code, r²SCAN DFPT Γ-point phonons, permittivity and Born charges with their ground state (11 atoms, 60 k-points, further k-points of its own for the field's response): 19 s on 16 vCPUs (AMD EPYC).", "pydefect, finite-size charge corrections, 14 runs: 2 to 5 s each on 4 vCPUs (Intel Xeon), summing to 37 s.", "Its runs, timed or not, include those on the perfect crystal, and the semilocal search for the defect's structures."]}}